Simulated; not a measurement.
{"series": "Responses to fields and strains: Hf0.5Zr0.5O2 with 2 Y on cation sites and 1 anion vacancy, in a cell of 32 formula units, as a (111) film", "what_changes": "the strain", "about": "These values are gathered from the members' own records, and the series may have further members that aren't given here. A pair of members is compared in the methods that have both. The methods disagree on it if two put it in opposite orders, each by more than any stated margin, and it's otherwise too close to tell if one is within that margin. Signs are counted likewise. A percentage is null where the mean size is within the margin. Agreement between methods doesn't show that they're right.", "quantities": [{"quantity": "the polar phase's static permittivity normal to the film", "methods_and_checks": ["DFT, for one domain at 0 K, from structures that the learned potential PET-MAD proposed. Each functional has its own relaxations. Against measurements, the static permittivity of stress-free cells in r²SCAN+rVV10 had errors of −31 to +145% (8 values) in HfO2 and its alloys and −11 to +27% (6 values) in ZrO2 and its alloys."], "agreement": {"margin": 0.3, "all methods": {"on_each_pair's_order": {"agree": 18, "disagree": 0, "too_close_to_tell": 3}}, "r²SCAN against r²SCAN+rVV10": {"on_each_pair's_order": {"agree": 18, "disagree": 0, "too_close_to_tell": 3}, "mean_difference": 1.01, "mean_absolute_difference_as_percent_of_the_mean_size": 4.2}, "PBEsol against r²SCAN+rVV10": {"on_each_pair's_order": {"agree": 18, "disagree": 0, "too_close_to_tell": 3}, "mean_difference": 1.53, "mean_absolute_difference_as_percent_of_the_mean_size": 6.4}, "LDA against r²SCAN+rVV10": {"on_each_pair's_order": {"agree": 18, "disagree": 0, "too_close_to_tell": 3}, "mean_difference": 0.0571, "mean_absolute_difference_as_percent_of_the_mean_size": 0.6}}}, {"quantity": "the polar phase's e33, in C/m²", "methods_and_checks": ["DFT, for one domain at 0 K, from structures that the learned potential PET-MAD proposed. Each functional has its own relaxations. Signs are for an axis along the polarisation, as counted from the fluorite structure. This quantity wasn't checked against measurements in HfO2 or ZrO2."], "agreement": {"margin": 0.015, "all methods": {"on_each_pair's_order": {"agree": 15, "disagree": 6}}, "r²SCAN against r²SCAN+rVV10": {"on_each_pair's_order": {"agree": 18, "disagree": 3}, "mean_difference": 0.103, "mean_absolute_difference_as_percent_of_the_mean_size": 14.2}, "PBEsol against r²SCAN+rVV10": {"on_each_pair's_order": {"agree": 21, "disagree": 0}, "mean_difference": 0.0857, "mean_absolute_difference_as_percent_of_the_mean_size": 6.6}, "LDA against r²SCAN+rVV10": {"on_each_pair's_order": {"agree": 18, "disagree": 3}, "mean_difference": -0.0829, "mean_absolute_difference_as_percent_of_the_mean_size": 11.4}}}, {"quantity": "the polar phase's d33 with its plane clamped, in pm/V", "methods_and_checks": ["DFT, for one domain at 0 K, from structures that the learned potential PET-MAD proposed. Each functional has its own relaxations. Signs are for an axis along the polarisation, as counted from the fluorite structure. This quantity wasn't checked against measurements in HfO2 or ZrO2."], "agreement": {"margin": 0.05, "all methods": {"on_each_pair's_order": {"agree": 21, "disagree": 0}}, "r²SCAN against r²SCAN+rVV10": {"on_each_pair's_order": {"agree": 21, "disagree": 0}, "mean_difference": -0.0129, "mean_absolute_difference_as_percent_of_the_mean_size": 9.2}, "PBEsol against r²SCAN+rVV10": {"on_each_pair's_order": {"agree": 21, "disagree": 0}, "mean_difference": 0.304, "mean_absolute_difference_as_percent_of_the_mean_size": 13.1}, "LDA against r²SCAN+rVV10": {"on_each_pair's_order": {"agree": 21, "disagree": 0}, "mean_difference": 0.57, "mean_absolute_difference_as_percent_of_the_mean_size": 24.6}}}, {"quantity": "the tetragonal phase's static permittivity normal to the film, with its fourfold axis at about 55° to the film's normal", "methods_and_checks": ["DFT, for one domain at 0 K, from structures that the learned potential PET-MAD proposed. Each functional has its own relaxations. Against measurements, the static permittivity of stress-free cells in r²SCAN+rVV10 had errors of −31 to +145% (8 values) in HfO2 and its alloys and −11 to +27% (6 values) in ZrO2 and its alloys."], "agreement": {"margin": 0.4, "all methods": {"on_each_pair's_order": {"agree": 17, "disagree": 4}}, "LDA against r²SCAN+rVV10": {"on_each_pair's_order": {"agree": 17, "disagree": 4}, "mean_difference": 1.26, "mean_absolute_difference_as_percent_of_the_mean_size": 16.0}, "r²SCAN against r²SCAN+rVV10": {"on_each_pair's_order": {"agree": 10, "disagree": 0}, "mean_difference": 0.08, "mean_absolute_difference_as_percent_of_the_mean_size": 4.2}, "PBEsol against r²SCAN+rVV10": {"on_each_pair's_order": {"agree": 10, "disagree": 0}, "mean_difference": 0.56, "mean_absolute_difference_as_percent_of_the_mean_size": 3.8}}}, {"quantity": "the monoclinic phase's static permittivity normal to the film, with its long axis (when stress-free) at about 55° to the film's normal, its twofold axis at about 55° to the film's normal and the normal within its acute angle"}, {"quantity": "the monoclinic phase's static permittivity normal to the film, with its long axis (when stress-free) at about 55° to the film's normal, its twofold axis at about 55° to the film's normal and the normal within its obtuse angle"}]}